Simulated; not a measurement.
{"step": "Mo((CH3)3CN)2(N(CH3)2)2* → Mo((CH3)3CN)2(N(CH3)2)* + N(CH3)2*", "covered_by": "N(CH3)2*, 5 in the cell, or 3.0 a nm²", "face": "Mo(321)", "about": "Part of a network of reactions for the thermal atomic layer deposition of Mo on itself. The slab was cut from the crystal at rev-vdW-DF2's lattice (a = 3.149 Å), and is 8.2 Å thick, with its lowest 45% of atoms held. It has narrow (110) terraces, between close-packed steps. In rev-vdW-DF2's tests of this slab with Cl, CO and an adatom, a finer k-mesh than the energies' moved an energy of adsorption by up to 0.02 eV (0.9%), a wider cell (where the site was the same) by 0.010 eV (0.5%), and more held layers by 0.007 eV (0.4%), where the percentages are of those energies' mean size.", "method": "Plane-wave PAW DFT in our DFT code. rev-vdW-DF2 made the structures and vibrations, from starts that learned potentials proposed, and r²SCAN+rVV10, optB88-vdW and RPBE are single points on those structures. optB88-vdW is close kin to rev-vdW-DF2, so their agreement shows little. RPBE has no dispersion, so it binds large fragments too weakly, to the slab and to each other. A star marks what is adsorbed. Energies are electronic, with no zero-point energy unless they say so. PET-MAD ran with D3 dispersion. The slab is Mo99, with its lowest 45 atoms held, in a cell of 1.67 nm² by 27.5 Å, with a dipole correction. Its k-mesh is 2×2 shifted for structures and 2×2 shifted for energies, which are extrapolated from a Gaussian smearing of 0.2 eV. Each energy had a search for lower electronic states. rev-vdW-DF2's also tested for a magnet, and the other methods have spin only where it found one. In a bond or a structure the slab's atoms are marked (s) and the layer's (l), and z is from the slab's highest atom under the layer alone. Atoms count as bonded within 1.22 times the sum of their covalent radii plus 0.1 Å, and hollows of different stacking aren't told apart. Wavenumbers are with the slab held still, so by the reduced mass the stretch of a bond to one of its atoms is too low, by up to about half where that atom is much the lighter. The layer is held still too, so the stretch of a heavy atom's bond to one of its light atoms can be several times too low. The layer's copies are spectators, and whatever the equation names is added to them. Every structure has that same count, which stay whole on the slab but are arranged anew, and its energy is taken against the layer alone, as its own search arranged it, which needn't be the lowest way. What is added can squeeze the spectators into the rest of a small cell, which can cost more than on a wide face at this coverage. Only a metal atom that is added, bare or in a complex, may bond to spectators, and not if one of its ligands is their like. Any other bond to one counts as another species, and so as another step. Whether such a layer would form, or last at a process's temperature, isn't tested here. Each reactant and product is at its lowest found, in a cell of its own with the whole layer. But Mo((CH3)3CN)2(N(CH3)2)2* was sought by landing the free molecule, so a lower form may lie behind a barrier. A path may pass through such a form, and the values still count from the given one.", "the_layer_alone_in_rev-vdW-DF2": {"copies_by_their_bonds": {"N to 2 Mo": 5}}, "search": "The learned potential PET-MAD began 18 scans and 40 guesses with the bonds half made, tried tops in 80 further arrangements of the spectators, and refined the lowest. DFT tried 2 of its lowest paths, and a lower one may exist. Moves between sites, of the spectators too, are taken to be faster than the step.", "known_errors": ["Against 15 barriers of small molecules on Ru, Rh, Ir and NiAl, derived from measurements (three are those of functionals that match molecular beams, one of them RPBE), the mean absolute error was 0.41 eV (46% of the mean size) in rev-vdW-DF2, 0.50 (55%) in r²SCAN+rVV10, 0.35 (39%) in optB88-vdW and 0.16 (18%) in RPBE. On average rev-vdW-DF2 put the 7 from the gas 0.56 eV (77%) too low, the 5 splittings on the surface 0.29 eV (31%) too low and the 3 recombinations 0.28 eV (22%) too high. In rev-vdW-DF2, 29 differences between them of over 0.2 eV (0.87 on average) were 58% off, and 86% had the right sign. So rev-vdW-DF2 missed our pass mark (0.2 eV and 25%, with differences under 50% off and 85% right in sign). RPBE met it. Trends between faces are barely tested. No measured case had a halogen, a precursor or a large ligand, or was on Mo or a silicide.", "In all 26 whole reactions that were checked against tabulated enthalpies (of metal halides, carbonyls and RuO₄), all four methods put the way from the gaseous precursor to the film too far uphill, by a mean 1.6 to 1.9 eV a molecule (47% to 57% of the mean size). Their spread doesn't show this error, and how it's shared among the steps is unknown.", "That check is of clean faces. Among spectators only two values were checked, water's binding among O on Ru and CO's barrier to burning among O on Rh (with 0.44 of a layer, against the measured 0.5), and the mean absolute error was 0.18 eV (20% of the mean size) in rev-vdW-DF2, 0.33 (37%) in r²SCAN+rVV10, 0.18 (21%) in optB88-vdW and 0.27 (30%) in RPBE. These are too few for a pass.", "A lower arrangement may exist. A fragment that is no step's reactant has seldom had such a start.", "Of 161 random states and tops on covered faces, a search twice as long from another seed found one lower by over 0.1 eV for 29 (18%), by 1.12 eV at most, and only a higher one for 25. It found one for 1 of the 2 that had none.", "In 14 random cases with no spin in the narrower cells, VASP's r²SCAN+rVV10 gave the saddles' heights over their two ends within 0.008 eV of this program's on average (1.0% of their mean size), and 0.04 eV at worst."], "outcome": "The top is a saddle that was converged on DFT's forces, with a negative curvature along its mode. DFT relaxations from its two sides gave the structures before and after it. Those could stop at 0.05 eV/Å, so either may be a shelf and no true minimum.", "top_above_the_reactants_eV": {"covered": {"rev-vdW-DF2": 1.02, "r²SCAN+rVV10": 0.58, "optB88-vdW": 1.21, "RPBE": 6.21, "range": "5.63 eV, 250% of their mean size (0.63 eV without RPBE)"}}, "top_above_the_free_molecule_eV": {"covered": {"rev-vdW-DF2": 0.42, "r²SCAN+rVV10": -0.12, "optB88-vdW": 0.32, "RPBE": 6.61, "range": "6.73 eV, 360% of their mean size (0.54 eV without RPBE)", "signs": "differ"}}, "rates": {"about": "By transition-state theory, at kT/h over the highest in free energy of the top and the two sides, with no tunnelling, diffusion or count of equivalent paths. Where two fragments meet, a constant is per site, and is to be multiplied by both coverages. The adsorbate's atoms vibrate harmonically on a rigid slab, with imaginary modes and those under 50 cm⁻¹ raised to that, which understates the entropy of what is loosely bound. They leave out the layer's own vibrations and the entropy of its arrangements. The products apart have no energy here, so no rise to them is counted.", "°C": [200, 300, 400], "forward": {"rev-vdW-DF2_zero_point_change_to_the_top_eV": 0.0, "rev-vdW-DF2_prefactor_over_the_top_at_300_°C_per_s": "5.1e+06", "log10_rate_constant_per_s": {"rev-vdW-DF2": [-3.9, -2.2, -1.0], "r²SCAN+rVV10": [0.7, 1.6, 2.2], "optB88-vdW": [-6.0, -3.9, -2.5], "RPBE": [-59.2, -47.9, -39.9], "range": [59.9, 49.5, 42.1], "range_without_RPBE": [6.7, 5.5, 4.7]}}, "from_the_gas": {"about": "Of an ideal gas that is trapped at every collision, and then either leaves or takes this step, on 15 sites a nm². It assumes a free way to where the path begins, which may be a ready hole in the layer, so the real chance may be orders of magnitude lower.", "collisions_per_site_and_s_at_10_Pa": [4500.0, 4100.0, 3700.0], "log10_chance_per_collision_if_the_way_in_is_free": {"rev-vdW-DF2": [-17.4, -16.6, -16.1], "r²SCAN+rVV10": [-11.7, -11.9, -12.0], "optB88-vdW": [-16.4, -15.8, -15.3], "RPBE": [-83.4, -71.1, -62.4], "range": [71.7, 59.2, 50.4], "range_without_RPBE": [5.7, 4.7, 4.1]}}}, "in_rev-vdW-DF2": {"apart": {"Mo((CH3)3CN)2(N(CH3)2)2*": "it lies clear of the slab"}, "along_the_path": {"before": {"eV_against_the_top_on_the_structures_mesh": -0.06, "parting_Mo1–N34_Å": 2.26, "bonded": "Mo to 5 Mo; H to 1 Mo (×2); N to 3 Mo; N to 1 Mo (×2)"}, "top": {"eV_against_the_top_on_the_structures_mesh": 0.0, "parting_Mo1–N34_Å": 2.56, "bonded": "Mo to 5 Mo; H to 1 Mo (×2); N to 3 Mo; N to 1 Mo (×2)"}, "after": {"eV_against_the_top_on_the_structures_mesh": -1.22, "parting_Mo1–N34_Å": 3.85, "bonded": "Mo to 5 Mo; H to 1 Mo (×2); N to 3 Mo; N to 2 Mo; N to 1 Mo"}}, "at_the_top": {"bonds_to_the_slab_Å": {"Mo1–Mo(s)": [2.91, 2.92, 3.06, 3.19, 3.23], "H28–Mo(s)": [2.02], "N29–Mo(s)": [2.31, 2.4, 2.49], "N34–Mo(s)": [2.06], "H36–Mo(s)": [2.15], "N43–Mo(s)": [2.19]}, "own_bonds_Å": {"C2–C6": 1.55, "C6–C7": 1.55, "C6–C11": 1.55, "Mo1–N15": 1.81, "C6–N15": 1.46, "C16–C20": 1.53, "C20–C21": 1.53, "C20–C25": 1.52, "Mo1–N29": 2.07, "C20–N29": 1.53, "Mo1–N34": 2.56, "C30–N34": 1.46, "N34–C35": 1.45, "Mo1–N43": 2.17, "C39–N43": 1.45, "N43–C44": 1.45}, "bader_charge_e": -1.28, "bader_charges_e": {"Mo1": 1.41, "C2": 0.02, "C6": 0.38, "C7": 0.02, "C11": 0.02, "N15": -1.0, "C16": 0.0, "C20": 0.31, "C21": -0.01, "C25": -0.06, "N29": -1.17, "C30": 0.32, "N34": -1.07, "C35": 0.34, "C39": 0.32, "N43": -1.1, "C44": 0.29}, "work_function_eV": {"the_layer_alone": 3.42, "with_it": 2.9}, "wavenumbers_cm-1": "116i 63 70 96 111 116 130 133 143 150 162 166 181 189 193 200 205 217 232 243 252 254 263 271 287 293 299 303 319 323 337 344 357 381 383 398 415 417 426 447 461 487 498 517 529 537 544 563 582 735 772 817 867 881 889 910 925 925 926 944 979 999 1000 1002 1008 1019 1027 1037 1047 1084 1090 1118 1127 1154 1154 1164 1172 1187 1189 1190 1198 1254 1306 1321 1322 1333 1335 1343 1346 1362 1368 1372 1381 1388 1396 1398 1414 1415 1418 1425 1429 1435 1437 1442 1446 1448 1450 1456 1465 1477 1527 2569 2590 2771 2801 2818 2837 2858 2882 2889 2900 2924 2932 2944 2945 2946 2948 2952 2954 2963 2984 3009 3011 3017 3039 3041 3058 3062 3071 3118 3122", "to_the_nearest_spectators_Å": ["H41–H(l) 1.81", "H31–H(l) 1.96", "H28–H(l) 2.02"], "structure_Å": "Mo1 0.00 0.00 1.26; C2 0.88 -0.71 5.27; H3 1.85 -0.28 4.99; H4 0.74 -0.56 6.35; H5 0.89 -1.79 5.08; C6 -0.27 0.00 4.51; C7 -1.59 -0.74 4.84; H8 -1.62 -0.95 5.93; H9 -1.66 -1.69 4.31; H10 -2.47 -0.13 4.60; C11 -0.38 1.42 5.12; H12 0.59 1.93 5.13; H13 -0.72 1.33 6.16; H14 -1.10 2.05 4.58; N15 -0.01 0.05 3.07; C16 3.07 0.94 2.62; H17 2.44 0.11 2.96; H18 3.50 1.44 3.50; H19 3.92 0.53 2.04; C20 2.29 1.93 1.76; C21 1.29 2.72 2.61; H22 0.49 2.08 2.98; H23 0.84 3.51 1.97; H24 1.79 3.19 3.46; C25 3.31 2.96 1.30; H26 3.90 3.32 2.16; H27 4.04 2.54 0.58; H28 2.80 3.90 0.95; N29 1.55 1.23 0.62; C30 -0.39 -3.29 2.75; H31 -1.45 -3.17 2.52; H32 -0.12 -4.35 2.61; H33 -0.21 -3.03 3.81; N34 0.41 -2.45 1.86; C35 1.78 -2.48 2.34; H36 2.46 -1.82 1.76; H37 1.86 -2.13 3.38; H38 2.20 -3.50 2.28; C39 -2.37 1.49 2.14; H40 -3.27 2.07 1.86; H41 -1.52 2.17 2.13; H42 -2.53 1.12 3.17; N43 -2.14 0.40 1.20; C44 -3.08 -0.66 1.48; H45 -2.80 -1.58 0.95; H46 -4.14 -0.38 1.17; H47 -3.16 -0.86 2.56; Mo(s) -0.18 -0.42 -1.76; Mo(s) -2.07 1.24 -0.82; Mo(s) 0.23 2.49 -0.79; Mo(s) 0.02 -2.55 -0.17; Mo(s) 2.30 -1.00 -0.21; Mo(s) 2.59 4.09 -1.05; Mo(s) 2.27 1.05 -1.65; H(l) -1.24 3.92 2.46; H(l) -3.34 -2.93 3.01; H(l) 2.42 5.04 2.58"}}, "notes": ["On the clean face's lowest proposed path DFT found no saddle, as it only falls towards the products, so there is no top to compare.", "Mo((CH3)3CN)2(N(CH3)2)2* is bound differently on the clean face (Mo to 5 Mo; N to 1 Mo (×4); C to 1 Mo; H to 1 Mo), so the two faces' values are of unlike states.", "In RPBE the reactant lies above the free molecule at this structure, so barriers and rates from that state mean little there."], "doubts": ["The barrier to getting through the layer from the gas has no estimate here, and may be what limits this step.", "Some of these results are doubtful; see the notes after them."], "notes_on_the_results": {"doubts": ["Mo((CH3)3CN)2(N(CH3)2)2* had the program's warning on its electronic state: density in vacuum.", "In rev-vdW-DF2 1 of 6 starts of Mo((CH3)3CN)2(N(CH3)2)2* didn't stay as they were. The lowest of those became Mo((CH3)3CN)(N(CH3)2)2* + (CH3)3CN*, 0.19 eV below the given state, which may be short-lived.", "In rev-vdW-DF2 3 of 7 starts of Mo((CH3)3CN)2(N(CH3)2)2* on the clean face didn't stay as they were. The lowest of those became Mo((CH3)3CN)2(N(CH3)2)* + N(CH3)2*, 1.67 eV below the given state, which may be short-lived."]}, "run_times": ["a search for a fragment's layers with the learned potential PET-MAD (216 atoms): 6,592 s on 16 vCPUs (Intel Xeon).", "anneals by molecular dynamics, and relaxations with a learned potential, and not DFT (144 atoms): 97 s on one shared H100.", "relaxations with a learned potential, and not DFT (144 atoms): 2 s on one shared H100.", "rev-vdW-DF2 relaxation of a slab in our DFT code, 4 runs (144 atoms): 239 to 516 s each on 16 vCPUs (AMD EPYC, Intel Xeon).", "rev-vdW-DF2 single point on a slab in our DFT code, with a search for lower electronic states, 3 runs (144 to 191 atoms): 69 to 942 s each on 16 vCPUs (AMD EPYC).", "a search for a fragment's poses with the learned potential PET-MAD (146 atoms): 4,624 s on 16 vCPUs (Intel Xeon).", "a search for a step's saddles with the learned potential PET-MAD, 2 runs (146 to 191 atoms): 1,384 to 5,258 s each on 16 vCPUs (AMD EPYC, Intel Xeon).", "a search for a fragment's poses among spectators with the learned potential PET-MAD (191 atoms): 3,118 s on 16 vCPUs (AMD EPYC).", "rev-vdW-DF2 search for a saddle and its ends in our DFT code, with the learned potential PET-MAD choosing the steps (191 atoms): 6,808 s on 16 vCPUs (AMD EPYC).", "r²SCAN+rVV10 single point on a slab in our DFT code, with a search for lower electronic states, 2 runs (144 to 191 atoms): 340 to 824 s each on 16 vCPUs (AMD EPYC, Intel Xeon).", "optB88-vdW single point on a slab in our DFT code, with a search for lower electronic states, 2 runs (144 to 191 atoms): 113 to 115 s each on 16 vCPUs (Intel Xeon).", "RPBE single point on a slab in our DFT code, with a search for lower electronic states, 2 runs (144 to 191 atoms): 78 to 98 s each on 16 vCPUs (Intel Xeon).", "rev-vdW-DF2 force constants of an adsorbate by finite differences in our DFT code, 8 runs (191 atoms): 1,553 to 4,725 s each on 16 vCPUs (AMD EPYC, Intel Xeon)."]}